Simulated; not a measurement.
{"formula": "Ba2Ge", "space_group": "Fm-3m", "property": "spin–orbit splittings at the band edges", "method": {"name": "r²SCAN with spin–orbit coupling", "program": "dft", "known_error": "In our tests on 11 semiconductors with no atom heavier than tellurium, r²SCAN's split-off energies were typically 5% under the measured ones (in Carrier and Wei, arXiv:cond-mat/0403409), while its gaps are usually too narrow, and its spin splittings have had only one test against measurement (Sakano et al., arXiv:1205.3005)."}, "notes": ["The bands, and so the gap, were made self-consistent with spin–orbit coupling, with no atom moved.", "The crystal has an inversion, which with time reversal keeps every level twofold, so no band's spins are split."], "caution": "The crystal's structure or ground state is in some doubt; see the notes after the results.", "structure": {"cell": {"a": 8.019}, "sites": [["Ba", "8c", 0.25, 0.25, 0.25], ["Ge", "4a", 0, 0, 0]], "relaxed_in": "r²SCAN", "starting_structure": "a calculated one from the Alexandria database"}, "values": {"r²SCAN_gap_without_the_coupling_eV": 0.17, "r²SCAN_gap_with_the_coupling_eV": 0.14, "valence_top_at": "X", "conduction_bottom_at": "X", "valence_spin_splitting_meV": 0, "valence_spin_splitting_coefficient_α_eV_Å": 0, "conduction_spin_splitting_meV": 0, "conduction_spin_splitting_coefficient_α_eV_Å": 0}, "ground_state": {"method": "r²SCAN", "program": "dft", "energy_above_hull_meV_per_atom": 37, "magnetic_order": "none"}, "notes_on_the_results": {"notes": ["Without the coupling, neither edge is a threefold level that lies clear of the other bands, so no split-off energy is given.", "The remaining notes are on the crystal's structure and ground state.", "The crystal lies 37 meV per atom above another structure of this formula, a measured one (COD 7222934) in space group Pnma.", "In r²SCAN, a gap as narrow as this crystal's is often half the real one, or less."]}, "run_times": {"this_property": ["r²SCAN+SOC single point with band energies (3 atoms, 5×5×5 k-mesh, with a search for the band edges over many further k-points): 8 s on 16 vCPUs (Intel Xeon)."]}}